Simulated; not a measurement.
{"material": "amorphous SiO₂/largely crystalline HfO₂ with an oxide layer of 75% Y and 25% Ge", "family": "dipole layers between amorphous silica and largely crystalline hafnia", "design": {"dopant": "Y", "codopant": "Ge", "share": 25}, "added_cations_1e14_per_cm2": {"Ge": 1.81, "Y": 5.44}, "method": "Learned potentials made this structure. NEP89 quenched the two films, and PET-MAD relaxed them, and then, with every mass set to 25 u, melted the middle of the stack at 5000 K, held it at 3200 K for 4.5 ps, cooled it to 1400 K in 9 ps and then to 100 K, and relaxed it. r²SCAN at 500 eV (PAW, Γ point, dipole correction) then relaxed it for up to 12 steps, towards 0.12 eV/Å. Atoms tagged 0 stayed where the potentials put them, and those tagged 2 moved as one body. The undoped stacks' and crystalline oxides' values were calculated beforehand in the DFT code, with the same PAW files. A threshold shift is the vacuum step of a blank, which is the same stack with a layer of HfO₂, less this stack's.", "check_against_measurements": "This method missed its check: for six elements, differences between mean shifts were 0.32 V off, where 0.25 was allowed and predicting no change gives 0.44. That supports a large change's direction, and not its size. The other quantities are unchecked. No measured shift was compared for Ge. Measured with Y alone, in other stacks: −0.14 V for 0.1 nm of its oxide, and −0.22 V for 0.7 nm (Zheng et al., IEEE Transactions on Electron Devices, 2022).", "limits": "There is no silicon channel, gate metal or fixed charge, and the layer was put at the interface by hand. The potentials have no explicit long-range electrostatics. PET-MAD's energies favour large dipoles more than r²SCAN's do, so it probably exaggerates differences between layers. The slab's free faces can set its gap. The melt's height is fixed by an assumed volume for each oxide, which the added thickness mostly repeats.", "note": "This is one small glass. Its step scatters from glass to glass by 0.6 to 1.2 V, depending on the layer, so only the mean of many is a prediction. A state's shares are as the DFT code divides it among the atoms, and another division would give other shares.", "zero_of_the_shifts": "The blank only adds HfO₂ to HfO₂, which should shift nothing, yet its vacuum step lies 0.26 ± 0.05 V from that of the stack with no layer, for an unknown cause. So the zero of these shifts is unsure by about that much, and those from the blank were mostly more negative than the measured ones.", "threshold_shift_of_all_cells_V": {"mean": -0.322, "standard_error": 0.075, "cells": 128, "mean_from_the_stack_with_no_layer": -0.057}, "r2SCAN": {"vacuum_step_hafnia_less_silica_eV": -1.625, "slab_gap_eV": 4.011, "highest_filled_state_shares": {"Si": 0.03, "O": 0.95, "Hf": 0.01, "Ge": 0.0, "Y": 0.01}, "lowest_empty_state_shares": {"Si": 0.0, "O": 0.4, "Hf": 0.6, "Ge": 0.0, "Y": 0.0}, "threshold_shift_V": -0.35, "largest_force_left_eV_per_angstrom": 0.103, "dopants": {"Ge": {"effective_coordination_number": 4.41, "oxygen_bond_angstrom": 1.788, "share_of_its_oxygens_on_Si": 0.12, "share_of_its_oxygens_on_Hf": 0.75}, "Y": {"effective_coordination_number": 5.62, "oxygen_bond_angstrom": 2.303, "share_of_its_oxygens_on_Si": 0.52, "share_of_its_oxygens_on_Hf": 0.48}}, "Si_O_Si_bridges": 42, "oxygens_on_one_Si": 12, "O_O_bonds": 0}, "structure_from_the_learned_potentials": {"cell_angstrom": [10.5, 10.5, 29.0], "elements": "Si Si O O O Si O Si Si O O Si O O Si O O O O O O Si O O Si Si Si Si O O O Si O O O O Si O Si O O O O O Si O O O Si O O Si O Si O O Si O O O Si O Si O O O O O Si O Si O O O O Hf O Hf O Hf O O Hf O Hf Hf O O Hf O O O Hf O Hf O Hf O O O Hf O Hf O Hf Hf O Hf O O O O O O O O O O O O Hf O O O O Hf Hf O O Hf O O O Hf Hf Hf O Hf O O Hf O O O Ge Y Ge O O O O O O Y Y O O O O Y Y Y O O O", "tags": "011011000100011110110110101111011001110111111100100100111010000011000100212111112222122221121212211111221112212111212121221212121222212221112211111111111111111111111", "positions_angstrom": [[5.265, 9.789, 6.111], [7.484, 5.804, 9.14], [2.608, 9.803, 12.237], [4.364, 3.748, 6.516], [8.537, 5.252, 10.25], [9.998, 4.849, 12.944], [2.082, 4.79, 7.167], [4.171, 7.804, 8.125], [0.012, 1.104, 6.838], [3.731, 1.567, 12.42], [4.382, 6.175, 7.844], [0.307, 8.926, 5.847], [2.952, 1.602, 7.321], [2.276, 8.561, 16.228], [9.651, 8.963, 10.988], [0.388, 4.086, 13.992], [8.454, 4.192, 12.65], [5.263, 8.869, 7.489], [9.635, 2.659, 10.439], [6.307, 1.476, 16.044], [6.665, 4.502, 8.637], [5.069, 7.334, 10.782], [1.791, 2.938, 9.04], [0.81, 10.486, 5.95], [2.904, 7.617, 15.047], [8.231, 9.89, 6.084], [1.408, 8.905, 12.868], [5.538, 8.754, 13.64], [3.473, 4.216, 12.917], [2.037, 7.658, 13.686], [0.596, 0.721, 8.336], [7.054, 3.46, 12.274], [6.893, 5.853, 14.848], [3.448, 6.298, 5.475], [4.139, 8.991, 5.185], [8.511, 8.699, 12.092], [2.577, 0.812, 11.59], [6.87, 2.875, 10.743], [2.056, 1.378, 8.654], [4.064, 6.23, 11.336], [9.323, 8.117, 9.659], [0.554, 9.784, 13.955], [6.488, 6.77, 10.1], [6.039, 4.818, 12.249], [9.868, 4.245, 10.188], [1.11, 1.49, 11.811], [1.498, 8.148, 5.056], [10.365, 4.466, 8.643], [10.008, 1.398, 11.433], [6.758, 9.815, 5.425], [2.825, 8.132, 7.266], [5.856, 3.398, 9.574], [8.307, 6.558, 7.936], [2.994, 7.885, 5.659], [4.231, 8.153, 9.687], [2.776, 0.695, 9.941], [4.416, 4.712, 11.775], [8.932, 0.849, 6.475], [0.541, 8.401, 11.611], [9.318, 9.075, 5.157], [3.603, 5.219, 6.736], [0.397, 2.699, 6.728], [4.455, 2.186, 7.123], [5.073, 0.924, 6.286], [4.533, 3.928, 10.348], [0.212, 4.805, 11.445], [5.297, 2.321, 8.522], [10.45, 8.149, 7.265], [1.056, 3.74, 7.836], [5.576, 8.129, 12.107], [9.045, 8.014, 8.094], [8.076, 9.159, 7.517], [2.107, 5.628, 23.885], [3.449, 0.929, 15.433], [9.102, 5.627, 23.881], [9.273, 8.36, 17.922], [6.252, 7.363, 16.867], [3.866, 5.588, 19.687], [2.197, 6.943, 19.958], [7.296, 0.323, 19.722], [9.096, 2.818, 23.941], [2.101, 0.377, 23.891], [0.354, 1.669, 23.519], [0.357, 0.415, 21.935], [1.678, 3.285, 18.404], [9.109, 9.506, 22.421], [9.107, 0.378, 23.892], [0.353, 3.142, 22.132], [3.854, 6.917, 23.517], [7.382, 9.277, 18.409], [5.751, 6.856, 19.777], [5.604, 8.067, 23.944], [7.324, 5.489, 19.864], [5.6, 0.377, 23.877], [2.255, 8.281, 18.405], [7.362, 0.41, 21.934], [2.105, 4.255, 22.413], [9.131, 4.615, 20.374], [0.338, 2.18, 19.316], [9.165, 9.853, 20.243], [4.862, 1.609, 14.078], [5.607, 9.591, 20.317], [9.1, 4.252, 22.415], [7.34, 5.664, 21.935], [0.234, 5.945, 19.805], [3.984, 0.405, 19.842], [3.079, 6.055, 15.482], [5.597, 4.257, 22.417], [2.107, 2.819, 23.942], [7.4, 4.676, 18.012], [2.104, 8.069, 23.943], [3.951, 9.597, 18.29], [0.484, 7.326, 18.237], [2.014, 4.46, 20.162], [7.359, 8.388, 22.132], [1.732, 2.674, 16.51], [5.6, 5.625, 23.895], [3.881, 6.999, 18.067], [3.842, 0.408, 21.93], [8.94, 3.542, 16.117], [5.605, 9.499, 22.414], [5.597, 2.817, 23.942], [8.627, 8.711, 16.006], [3.856, 8.384, 22.124], [9.539, 0.735, 15.705], [3.849, 1.668, 23.511], [5.553, 8.313, 18.495], [3.852, 3.132, 22.116], [5.568, 4.439, 20.324], [7.354, 6.917, 23.519], [0.357, 8.388, 22.122], [0.359, 5.665, 21.93], [7.347, 3.137, 22.122], [0.346, 0.34, 19.75], [0.357, 6.921, 23.513], [2.106, 9.505, 22.415], [3.859, 5.661, 21.933], [8.178, 1.797, 16.585], [0.068, 4.716, 18.12], [2.894, 1.676, 18.822], [7.35, 1.671, 23.513], [9.11, 8.067, 23.944], [4.516, 3.477, 15.425], [5.601, 1.365, 19.118], [8.997, 4.825, 17.228], [2.341, 4.056, 14.73], [7.578, 7.264, 15.671], [4.426, 8.092, 14.602], [9.797, 0.016, 10.578], [9.557, 6.343, 13.346], [9.094, 1.272, 12.73], [8.365, 1.41, 18.501], [3.747, 4.277, 18.076], [4.437, 2.095, 17.133], [7.628, 6.581, 12.606], [8.822, 6.963, 19.414], [8.965, 6.498, 16.683], [7.034, 8.273, 14.153], [5.644, 10.324, 13.65], [8.783, 10.03, 13.954], [5.069, 5.434, 16.264], [1.308, 0.321, 15.839], [6.505, 2.49, 13.382], [2.088, 9.769, 20.17], [0.447, 9.846, 17.952]]}, "structure_after_r2SCAN": {"cell_angstrom": [10.5, 10.5, 29.0], "elements": "Si Si O O O Si O Si Si O O Si O O Si O O O O O O Si O O Si Si Si Si O O O Si O O O O Si O Si O O O O O Si O O O Si O O Si O Si O O Si O O O Si O Si O O O O O Si O Si O O O O Hf O Hf O Hf O O Hf O Hf Hf O O Hf O O O Hf O Hf O Hf O O O Hf O Hf O Hf Hf O Hf O O O O O O O O O O O O Hf O O O O Hf Hf O O Hf O O O Hf Hf Hf O Hf O O Hf O O O Ge Y Ge O O O O O O Y Y O O O O Y Y Y O O O", "tags": "011011000100011110110110101111011001110111111100100100111010000011000100212111112222122221121212211111221112212111212121221212121222212221112211111111111111111111111", "positions_angstrom": [[5.265, 9.789, 6.111], [7.493, 5.797, 9.131], [2.615, 9.773, 12.2], [4.364, 3.748, 6.516], [8.544, 5.254, 10.25], [10.037, 4.857, 12.923], [2.082, 4.79, 7.167], [4.171, 7.804, 8.125], [0.012, 1.104, 6.838], [3.776, 1.522, 12.344], [4.382, 6.175, 7.844], [0.307, 8.926, 5.847], [2.952, 1.602, 7.321], [2.286, 8.438, 16.134], [9.676, 8.963, 10.96], [0.425, 4.097, 13.974], [8.506, 4.178, 12.622], [5.263, 8.869, 7.489], [9.664, 2.66, 10.428], [6.323, 1.382, 15.97], [6.665, 4.502, 8.637], [5.082, 7.332, 10.761], [1.794, 2.937, 9.039], [0.81, 10.486, 5.95], [2.961, 7.558, 14.935], [8.231, 9.89, 6.084], [1.417, 8.858, 12.809], [5.583, 8.776, 13.573], [3.543, 4.134, 12.882], [2.064, 7.597, 13.592], [0.596, 0.721, 8.336], [7.107, 3.445, 12.251], [6.95, 5.816, 14.743], [3.448, 6.298, 5.475], [4.139, 8.991, 5.185], [8.542, 8.704, 12.066], [2.596, 0.778, 11.55], [6.898, 2.859, 10.723], [2.056, 1.378, 8.654], [4.108, 6.226, 11.368], [9.31, 8.108, 9.654], [0.549, 9.724, 13.89], [6.493, 6.768, 10.075], [6.089, 4.8, 12.212], [9.883, 4.247, 10.185], [1.143, 1.48, 11.788], [1.498, 8.148, 5.056], [10.365, 4.466, 8.643], [10.039, 1.394, 11.41], [6.758, 9.815, 5.425], [2.825, 8.132, 7.266], [5.878, 3.389, 9.564], [8.307, 6.558, 7.936], [2.994, 7.885, 5.659], [4.209, 8.142, 9.688], [2.789, 0.667, 9.911], [4.468, 4.698, 11.757], [8.932, 0.849, 6.475], [0.568, 8.367, 11.536], [9.318, 9.075, 5.157], [3.603, 5.219, 6.736], [0.397, 2.699, 6.728], [4.455, 2.186, 7.123], [5.073, 0.924, 6.286], [4.558, 3.936, 10.325], [0.247, 4.81, 11.425], [5.297, 2.321, 8.522], [10.45, 8.149, 7.265], [1.056, 3.74, 7.836], [5.618, 8.158, 12.046], [9.045, 8.014, 8.094], [8.076, 9.159, 7.517], [2.106, 5.465, 23.737], [3.472, 0.862, 15.321], [9.102, 5.464, 23.734], [9.271, 8.301, 17.852], [6.264, 7.298, 16.75], [3.866, 5.44, 19.551], [2.202, 6.78, 19.818], [7.286, 0.224, 19.58], [9.095, 2.655, 23.793], [2.1, 0.214, 23.743], [0.353, 1.506, 23.371], [0.357, 0.252, 21.788], [1.665, 3.158, 18.292], [9.108, 9.344, 22.274], [9.106, 0.216, 23.745], [0.352, 2.979, 21.985], [3.854, 6.754, 23.37], [7.359, 9.184, 18.289], [5.762, 6.709, 19.65], [5.603, 7.904, 23.797], [7.324, 5.34, 19.721], [5.599, 0.214, 23.73], [2.265, 8.137, 18.274], [7.361, 0.247, 21.787], [2.104, 4.092, 22.266], [9.121, 4.458, 20.224], [0.331, 2.062, 19.216], [9.178, 9.705, 20.064], [4.897, 1.591, 13.998], [5.597, 9.46, 20.18], [9.099, 4.09, 22.268], [7.34, 5.501, 21.788], [0.214, 5.824, 19.673], [3.969, 0.262, 19.702], [3.213, 6.001, 15.343], [5.597, 4.094, 22.27], [2.106, 2.656, 23.794], [7.372, 4.602, 17.824], [2.104, 7.906, 23.796], [3.952, 9.467, 18.153], [0.472, 7.242, 18.161], [2.017, 4.303, 20.043], [7.358, 8.225, 21.985], [1.725, 2.586, 16.39], [5.599, 5.462, 23.748], [3.9, 6.863, 17.959], [3.842, 0.245, 21.782], [8.924, 3.497, 15.949], [5.604, 9.336, 22.266], [5.596, 2.654, 23.794], [8.662, 8.673, 15.937], [3.855, 8.221, 21.977], [9.552, 0.7, 15.644], [3.849, 1.505, 23.364], [5.552, 8.186, 18.388], [3.851, 2.969, 21.969], [5.576, 4.28, 20.175], [7.353, 6.754, 23.372], [0.357, 8.225, 21.975], [0.358, 5.502, 21.783], [7.346, 2.974, 21.975], [0.365, 0.215, 19.613], [0.356, 6.758, 23.366], [2.105, 9.342, 22.268], [3.858, 5.498, 21.786], [8.178, 1.76, 16.49], [0.064, 4.614, 17.977], [2.856, 1.519, 18.685], [7.349, 1.508, 23.366], [9.109, 7.904, 23.797], [4.566, 3.387, 15.346], [5.578, 1.244, 19.007], [8.999, 4.765, 17.073], [2.379, 4.006, 14.672], [7.608, 7.236, 15.581], [4.435, 8.154, 14.508], [9.833, 0.013, 10.556], [9.582, 6.348, 13.312], [9.116, 1.274, 12.698], [8.351, 1.354, 18.402], [3.719, 4.139, 17.958], [4.435, 1.985, 17.033], [7.662, 6.568, 12.537], [8.811, 6.828, 19.309], [8.975, 6.448, 16.596], [7.051, 8.246, 14.1], [5.771, 10.338, 13.578], [8.752, 10.028, 13.905], [5.177, 5.324, 16.166], [1.302, 0.265, 15.762], [6.563, 2.486, 13.367], [2.09, 9.608, 20.044], [0.457, 9.754, 17.815]]}, "run_times": ["melt and quench of 2 cells with the learned potential PET-MAD, 64 runs (165 atoms): 2,286 to 6,324 s each on 4 vCPUs (AMD EPYC, Intel Xeon).", "r²SCAN relaxation, 128 runs (165 atoms): 93 to 1,275 s each on 16 vCPUs (AMD EPYC, Intel Xeon).", "HSE06 single point, 4 runs (165 atoms): 415 to 929 s each on 16 vCPUs (AMD EPYC, Intel Xeon)."]}